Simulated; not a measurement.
{"formula": "NaGdIn2Br6", "space_group": "C2", "property": "magnetic ordering temperature, exchange couplings and magnons", "method": {"name": "r²SCAN+rVV10 fit to collinear orders' energies, with a classical Monte Carlo", "program": "The DFT code and UppASD 6.0.2", "known_error": "Our tests had too few crystals with such spins to give its error."}, "notes": ["These values belong to the calculated collinear order, which may well not be the real one, and another order would have others.", "The couplings are from the energies of collinear orders, with the relaxed crystal held. 14 runs were made, in cells of up to 40 atoms. The k-meshes have 9 to 18 points.", "The Curie–Weiss temperature is much rougher than an ordering temperature, and can have the wrong sign where couplings compete.", "With the same couplings, quantum spins S would have mean-field and Curie–Weiss temperatures (S + 1)/S times as large as these classical ones.", "The model leaves out the spins' dipolar energy, which matters where they order at a few kelvin.", "The remaining notes are on the crystal's structure and ground state.", "The gap of a halide in r²SCAN+rVV10 is typically 25 to 35% too narrow, by our tests.", "r²SCAN+rVV10 can choose the wrong magnetic order, or give one to a crystal that really has none."], "caution": "Some of these results are doubtful; see the notes after them.", "values": {"curie_temperature_K": null}, "structure": {"cell": {"a": 7.623, "b": 13.165, "c": 7.497, "beta": 107.57}, "sites": [["Na", "2a", 0, 0, 0], ["Gd", "2a", 0, 0.6683, 0], ["In", "2a", 0, 0.3301, 0], ["In", "2b", 0, 0.4829, 0.5], ["Br", "4c", 0.1957, 0.8262, 0.2275], ["Br", "4c", 0.2326, 0.6533, 0.7664], ["Br", "4c", 0.2435, 0.5235, 0.2246]], "relaxed_in": "r²SCAN+rVV10", "starting_structure": "a calculated one, made by putting other elements into a structure from the Materials Project or the Crystallography Open Database and relaxing it with the learned potential PET-OMat"}, "ground_state": {"method": "r²SCAN+rVV10", "program": "dft", "energy_above_hull_meV_per_atom": 66, "magnetic_order": "ferromagnetic", "kind_of_order_is_decided_in_this_method": false}, "notes_on_the_results": {"notes": ["The fit is too poor for any of the figures below to be given as a value. Such a misfit comes from couplings of more than two spins, from orbitals that are filled differently in different orders, or from longer couplings than could be fitted.", "They are fitted to E = −Σ J e·e over pairs of unit vectors, so a positive J favours parallel spins. There are 4 couplings, out to 8.9 Å, which take in those of longer bonds. Of the couplings, 3 are too small to tell from none, and taken as none. The fit misses the energies by 0.02 meV per spin, where those energies span 0.09 meV per spin. The spins are Gd 7.0 μB, by the orders' net moments.", "The chief couplings in meV, each with the first atom's number of such neighbours: Gd–Gd −0.02 (4 at 7.61 Å).", "All of one atom's couplings add up to: Gd −0.07 meV.", "Cooled in UppASD, the model ends in a spiral or canted state, 0.07 meV per spin below this order. In that state the Gd–Gd pairs at 7.61 Å that are parallel in this order have a mean cosine of −1.00.", "In a classical Monte Carlo (UppASD) the cooled state orders at 0.11 K, against 0.25 K in mean field. That state isn't the collinear order that was calculated. In one direction its order has next to no stiffness, since its layers or chains are hardly coupled or since couplings cancel, and a lone layer or chain of such spins never quite orders. So the Monte Carlo's figure is only an estimate: the temperature at which the order spreads across the finite sample that was simulated, or across one of its layers. Whether and where the real crystal orders would depend on its anisotropy and on quantum fluctuations, which are left out. The Curie–Weiss temperature is −0.25 K for these classical spins.", "The remaining notes are on the crystal's structure and ground state.", "The magnetic order is undecided, since the lowest states are too close to rank with confidence. The spins lie 7.5 Å or more apart and hardly couple, so they would be paramagnetic at all but the lowest temperatures."]}, "run_times": {"this_property": ["r²SCAN+rVV10 single point, 14 runs (spin-polarised): from 12 s (20 atoms, 12 k-points) to 61 s (40 atoms, 9 k-points) on 16 vCPUs, summing to 5.5 min.", "UppASD, classical Heisenberg Monte Carlo temperature scan with the model's ground state (1 spin and 2 couplings per cell, supercells of some thousands of spins): 47 s on 16 vCPUs (AMD EPYC).", "Together these used 1.7 vCPU-hours."]}}